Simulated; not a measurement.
{"formula": "YPO4", "space_group": "I4_1/amd", "property": "point defect", "of": {"defect": "F on O's site"}, "method": {"name": "DD-RSH-CAM supercell at one k-point, with the atoms held where r²SCAN left them after a search in PBEsol, and corrected for its size", "program": "VASP 6.6.1, with our DFT code for the band gap and the permittivities, and pydefect 0.10.1 for the correction", "known_error": "Seventeen donors' levels were 0.19 eV from measured ones on average, but the six deeper than 0.1 eV were 0.4 off and the worst 1.7."}, "notes": ["Charges from +1 to −1 were calculated, in a supercell of 72 atoms whose images lie 9.8 Å apart. There, at one mean-value k-point, away from Γ, VASP relaxed eleven defect structures with PBEsol, and then, with r²SCAN, the best at each charge that the defect held. A relaxation stops, often at its first step in the second functional, once it is predicted to gain under 4 meV more in the first or 8 meV in the second, and that gain is counted. One that runs out of steps may have up to 50 meV left. The size correction (after Kumagai and Oba) uses a static permittivity of 8.2 to 9.3 by axis.", "Only the nearest neighbours are listed, so longer bonds may be left out.", "In our tests on nine oxides of Zn, Cd or main-group metals, DD-RSH-CAM's gap was always wider than the measured one, by 0.7 eV on average. So this gap may be too wide, and levels may lie nearer one edge or both than is given.", "The remaining notes are on the crystal's structure and ground state.", "The gap in r²SCAN is typically 20 to 30% too narrow, by our tests."], "caution": "Some of these results are doubtful; see the notes after them.", "values": {"host_band_gap_eV": 10.04, "stable_charges": [1, -1], "transition_levels": [{"charges": "+1/-1", "above_valence_band_eV": 6.35, "below_conduction_band_eV": 3.69}]}, "structure": {"origin_choice": 2, "cell": {"a": 6.904, "c": 6.026}, "sites": [["Y", "4a", 0, 0.75, 0.125], ["P", "4b", 0, 0.25, 0.375], ["O", "16h", 0, 0.0754, 0.2157]], "relaxed_in": "r²SCAN", "starting_structure": "a measured one from the Crystallography Open Database"}, "ground_state": {"method": "r²SCAN", "program": "our DFT code", "energy_above_hull_meV_per_atom": 0, "magnetic_order": "none"}, "notes_on_the_results": {"notes": ["VASP then ran DD-RSH-CAM on three of the defect's structures and on the perfect cell, with the atoms held. Those are the states that were stable in r²SCAN or might become so, and the hybrid hasn't tested any other charge. The valence-band top is the perfect cell's highest level, moved by r²SCAN's step from its k-point to the true top, and the gap of 10.0 eV is DD-RSH-CAM's by our DFT code. DD-RSH-CAM's share of exact exchange falls from 100% at short range to 32% at long range, which is the inverse of the crystal's electronic permittivity, and is half way between at 0.3 Å.", "As the Fermi level rises through the gap, the defect's charge goes from +1 to −1. (+1/−1) lies 6.35 eV above the valence-band top and 3.69 eV below the conduction-band bottom. It takes more than one electron at once (negative U), and there the charge 0 lies 0.37 eV higher.", "Counting from the valence-band top, the study from r²SCAN's energies, in HSE06's gap of 7.8 eV, has (+1/−1) at 4.74 eV. That puts (+1/−1) 3.09 eV below HSE06's conduction-band bottom.", "At a charge of +1, it has 1 P at 1.64 Å, where O had 1 P at 1.54 Å and 1 Y at 2.31 Å (of which 1 Y is now 2.51 Å away). At a charge of −1, it has 2 Y at 2.15 to 2.20 Å and 1 O at 2.58 Å, where O had 1 P at 1.54 Å and 2 Y at 2.31 to 2.38 Å (of which 1 P is now 3.02 Å away), and lies 0.3 Å off the site, and one P atom has moved 1.2 Å away from the defect's site.", "At a charge of +1, DD-RSH-CAM leaves a force of 1.0 eV/Å, net of any in the perfect cell, on an atom, so that state might gain up to some tenths of an eV by relaxing.", "The remaining notes are on the crystal's structure and ground state.", "Learned potentials relaxed some other structures of this formula and put them higher, and DFT didn't calculate them, so one may still be lower."]}, "run_times": {"this_property": ["Our DFT code, r²SCAN DFPT permittivity and Born charges with their ground state (12 atoms, 4×4×4 k-mesh, further k-points of its own for the field's response): 10 s on 4 vCPUs (Intel Xeon).", "Our DFT code, RPA@r²SCAN dielectric matrix at one q-point with its ground state (12 atoms, 4 k-points, 1,289 empty bands, 150 eV screening cutoff): 20 s on 16 vCPUs (Intel Xeon).", "Our DFT code, DD-RSH-CAM single point (12 atoms, 32 k-points): 20 s on 16 vCPUs (Intel Xeon).", "Our DFT code, DD-RSH-CAM's screened stand-in single point with band energies (12 atoms, 32 k-points, bands at 3 k-points): 36 s on 16 vCPUs (Intel Xeon).", "Our DFT code, r²SCAN single point (12 atoms, 4×4×4 k-mesh): 6 s on 4 vCPUs (AMD EPYC).", "Our DFT code, HSE06 single point with band energies (12 atoms, 32 k-points, bands at 3 k-points): 19 s on 16 vCPUs (AMD EPYC).", "Our DFT code, r²SCAN single point with band energies (12 atoms, 5×5×5 k-mesh, bands at 4 k-points): 7 s on 4 vCPUs (AMD EPYC).", "Our DFT code, r²SCAN DFPT Γ-point phonons, permittivity and Born charges with their ground state (12 atoms, 4×4×4 k-mesh, further k-points of its own for the field's response): 24 s on 16 vCPUs (Intel Xeon).", "pydefect, finite-size charge corrections, 12 runs: 2 to 3 s each on 4 vCPUs (AMD EPYC), summing to 33 s.", "Its runs, timed or not, include those on the perfect crystal, and the semilocal search for the defect's structures."]}}